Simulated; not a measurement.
{"material": "amorphous SiO₂/largely crystalline HfO₂ with an oxide layer of 75% W and 25% Na", "family": "dipole layers between amorphous silica and largely crystalline hafnia", "design": {"dopant": "W", "codopant": "Na", "share": 25}, "added_cations_1e14_per_cm2": {"Na": 1.81, "W": 5.44}, "method": "Learned potentials made this structure. NEP89 quenched the two films, and PET-MAD relaxed them, and then, with every mass set to 25 u, melted the middle of the stack at 5000 K, held it at 3200 K for 4.5 ps, cooled it to 1400 K in 9 ps and then to 100 K, and relaxed it. r²SCAN at 500 eV (PAW, Γ point, dipole correction) then relaxed it for up to 12 steps, towards 0.12 eV/Å. Atoms tagged 0 stayed where the potentials put them, and those tagged 2 moved as one body. The undoped stacks' and crystalline oxides' values were calculated beforehand in the DFT code, with the same PAW files. A threshold shift is the vacuum step of a blank, which is the same stack with a layer of HfO₂, less this stack's.", "check_against_measurements": "This method missed its check: for six elements, differences between mean shifts were 0.32 V off, where 0.25 was allowed and predicting no change gives 0.44. That supports a large change's direction, and not its size. The other quantities are unchecked. No measured shift was compared for Na. No measured shift was compared for W.", "limits": "There is no silicon channel, gate metal or fixed charge, and the layer was put at the interface by hand. The potentials have no explicit long-range electrostatics. PET-MAD's energies favour large dipoles more than r²SCAN's do, so it probably exaggerates differences between layers. The slab's free faces can set its gap. The melt's height is fixed by an assumed volume for each oxide, which the added thickness mostly repeats.", "note": "This is one small glass. Its step scatters from glass to glass by 0.6 to 1.2 V, depending on the layer, so only the mean of many is a prediction. A state's shares are as the DFT code divides it among the atoms, and another division would give other shares.", "zero_of_the_shifts": "The blank only adds HfO₂ to HfO₂, which should shift nothing, yet its vacuum step lies 0.26 ± 0.05 V from that of the stack with no layer, for an unknown cause. So the zero of these shifts is unsure by about that much, and those from the blank were mostly more negative than the measured ones.", "threshold_shift_of_all_cells_V": {"mean": -0.614, "standard_error": 0.08, "cells": 126, "mean_from_the_stack_with_no_layer": -0.355}, "r2SCAN": {"vacuum_step_hafnia_less_silica_eV": -0.197, "slab_gap_eV": 2.971, "highest_filled_state_shares": {"O": 0.93, "Si": 0.0, "Hf": 0.06, "W": 0.01, "Na": 0.0}, "lowest_empty_state_shares": {"O": 0.4, "Si": 0.0, "Hf": 0.04, "W": 0.56, "Na": 0.0}, "threshold_shift_V": -1.632, "largest_force_left_eV_per_angstrom": 0.066, "dopants": {"Na": {"effective_coordination_number": 3.2, "oxygen_bond_angstrom": 2.24, "share_of_its_oxygens_on_Si": 0.29, "share_of_its_oxygens_on_Hf": 0.14}, "W": {"effective_coordination_number": 4.51, "oxygen_bond_angstrom": 1.839, "share_of_its_oxygens_on_Si": 0.22, "share_of_its_oxygens_on_Hf": 0.44}}, "Si_O_Si_bridges": 45, "oxygens_on_one_Si": 6, "O_O_bonds": 0}, "structure_from_the_learned_potentials": {"cell_angstrom": [10.5, 10.5, 30.0], "elements": "O O Si O O Si O O O O Si Si O Si O O Si Si Si O Si O O O Si Si O O O O Si Si O O O O Si O O O O O Si O Si Si O Si O O O O Si O O O O O O O O Si O Si Si Si O O Si O O O O O Hf O O O O O O Hf Hf Hf Hf O Hf Hf O O O O O O O Hf O Hf O O O O O O Hf O Hf Hf O O Hf O Hf O O O O O Hf Hf Hf O O Hf O O O Hf O O O Hf Hf O O Hf O O O O Hf Hf O O O O O O O W O O W O W O W O O Na O Na W O O O O O O W O", "tags": "100111001101111001110010100101000110100000010100001100010110011111110101211221212111122111112222212112211222112221221111111122221112212212112222111111111111111111111111111", "positions_angstrom": [[10.186, 5.323, 10.353], [4.109, 6.675, 7.414], [1.584, 4.051, 7.937], [9.282, 9.445, 12.188], [8.828, 3.998, 12.114], [0.975, 4.419, 10.767], [2.352, 7.379, 5.661], [8.678, 5.124, 7.554], [4.166, 1.771, 10.147], [8.695, 3.236, 9.601], [1.629, 8.667, 6.382], [8.898, 5.468, 11.365], [9.231, 6.842, 12.104], [1.775, 8.722, 9.626], [6.866, 10.37, 12.362], [1.655, 8.47, 8.008], [7.398, 9.168, 8.47], [4.307, 8.232, 10.891], [8.163, 10.313, 11.422], [3.257, 3.034, 12.196], [3.836, 0.393, 6.239], [2.869, 3.189, 7.469], [5.033, 4.313, 10.901], [0.127, 3.354, 7.773], [2.712, 4.304, 13.074], [7.943, 5.652, 6.19], [7.91, 9.407, 5.37], [0.585, 8.359, 10.72], [6.96, 10.434, 7.55], [2.971, 7.751, 10.118], [5.672, 6.67, 7.834], [6.789, 10.482, 5.929], [5.194, 10.15, 5.689], [2.264, 10.301, 9.753], [5.246, 4.28, 15.843], [5.534, 3.272, 6.596], [10.211, 8.138, 12.107], [0.074, 8.82, 5.894], [6.182, 8.06, 8.53], [6.534, 6.389, 6.503], [7.602, 4.289, 5.318], [2.514, 9.981, 5.987], [3.943, 3.288, 6.24], [4.712, 9.664, 10.161], [9.007, 8.393, 6.096], [5.861, 0.938, 13.065], [3.984, 0.674, 7.845], [2.973, 6.073, 6.408], [8.116, 2.613, 7.221], [3.692, 1.853, 5.485], [0.395, 2.898, 11.097], [1.935, 4.324, 9.504], [9.042, 3.619, 8.069], [3.614, 4.779, 5.586], [7.008, 1.477, 5.285], [5.318, 6.988, 10.839], [8.846, 6.849, 5.543], [1.69, 5.068, 12.067], [6.223, 1.302, 14.601], [8.65, 8.45, 7.694], [5.913, 5.393, 8.802], [3.799, 0.354, 9.447], [8.796, 1.313, 11.368], [9.247, 2.803, 11.061], [4.606, 2.812, 11.309], [5.9, 5.558, 10.394], [7.442, 5.623, 10.777], [1.944, 9.901, 13.236], [7.038, 2.917, 6.055], [7.834, 9.691, 9.948], [1.665, 5.462, 7.159], [5.884, 2.286, 12.144], [0.483, 6.047, 24.709], [3.997, 7.828, 19.185], [2.888, 4.306, 20.451], [8.123, 7.788, 22.7], [5.403, 0.793, 22.895], [6.864, 3.102, 20.102], [8.168, 2.536, 24.654], [3.958, 9.556, 21.09], [0.478, 2.547, 24.714], [5.134, 9.651, 19.413], [2.641, 7.752, 20.657], [5.432, 6.228, 19.279], [0.687, 5.975, 18.44], [0.476, 9.55, 24.715], [6.876, 4.288, 24.282], [8.397, 7.746, 20.427], [9.152, 9.525, 21.141], [10.171, 8.85, 16.421], [3.082, 2.804, 16.562], [7.306, 5.825, 19.657], [8.123, 4.286, 22.696], [8.168, 9.533, 24.66], [5.402, 4.293, 22.892], [1.625, 7.798, 24.286], [0.153, 0.795, 22.898], [2.387, 0.744, 20.622], [2.873, 7.804, 22.699], [4.05, 2.58, 21.014], [5.594, 1.546, 17.376], [8.123, 0.785, 22.702], [5.402, 7.796, 22.894], [9.418, 2.536, 21.058], [5.261, 2.371, 19.263], [0.151, 7.798, 22.899], [4.287, 2.543, 23.181], [6.874, 7.788, 24.285], [6.432, 0.588, 19.913], [4.496, 4.325, 19.085], [1.623, 0.798, 24.289], [8.172, 6.032, 24.655], [9.539, 2.542, 23.183], [6.474, 8.183, 19.89], [5.726, 2.541, 24.709], [2.919, 9.549, 24.659], [8.426, 7.182, 15.035], [1.491, 9.317, 20.28], [8.35, 4.309, 20.567], [0.221, 9.381, 18.517], [3.59, 7.755, 17.08], [9.812, 4.465, 19.106], [3.754, 0.81, 19.199], [8.427, 0.787, 20.225], [2.874, 4.296, 22.696], [2.924, 6.048, 24.65], [2.921, 2.551, 24.657], [9.541, 6.042, 23.183], [2.066, 3.661, 14.408], [1.542, 2.686, 20.566], [9.276, 6.078, 21.181], [9.537, 9.545, 23.186], [6.872, 0.788, 24.286], [8.87, 9.945, 18.781], [5.73, 6.041, 24.706], [4.291, 6.044, 23.177], [7.388, 10.09, 16.504], [0.153, 4.292, 22.898], [4.148, 6.045, 21.027], [9.869, 7.476, 19.024], [1.628, 4.295, 24.284], [4.286, 9.545, 23.184], [5.726, 9.541, 24.712], [2.874, 0.802, 22.702], [2.93, 5.738, 16.591], [1.602, 10.38, 17.27], [4.346, 0.418, 12.923], [5.28, 6.686, 17.36], [0.564, 0.829, 19.513], [3.533, 4.346, 15.656], [9.048, 2.089, 18.691], [0.77, 1.204, 14.884], [5.851, 0.173, 16.121], [4.768, 9.486, 17.384], [0.233, 2.707, 19.034], [0.151, 6.118, 16.341], [10.094, 7.495, 15.319], [2.955, 8.258, 15.216], [0.357, 7.87, 13.621], [6.448, 6.214, 15.458], [1.617, 6.075, 20.344], [1.464, 1.454, 12.648], [3.487, 9.454, 13.888], [1.706, 4.205, 18.698], [3.838, 5.176, 13.846], [0.734, 2.344, 17.35], [1.759, 7.694, 18.055], [5.283, 9.377, 14.86], [3.361, 0.489, 15.328], [1.911, 1.261, 16.161], [4.044, 8.348, 12.487]]}, "structure_after_r2SCAN": {"cell_angstrom": [10.5, 10.5, 30.0], "elements": "O O Si O O Si O O O O Si Si O Si O O Si Si Si O Si O O O Si Si O O O O Si Si O O O O Si O O O O O Si O Si Si O Si O O O O Si O O O O O O O O Si O Si Si Si O O Si O O O O O Hf O O O O O O Hf Hf Hf Hf O Hf Hf O O O O O O O Hf O Hf O O O O O O Hf O Hf Hf O O Hf O Hf O O O O O Hf Hf Hf O O Hf O O O Hf O O O Hf Hf O O Hf O O O O Hf Hf O O O O O O O W O O W O W O W O O Na O Na W O O O O O O W O", "tags": "100111001101111001110010100101000110100000010100001100010110011111110101211221212111122111112222212112211222112221221111111122221112212212112222111111111111111111111111111", "positions_angstrom": [[10.175, 5.36, 10.347], [4.109, 6.675, 7.414], [1.584, 4.051, 7.937], [9.331, 9.488, 12.152], [8.85, 4.028, 12.108], [0.957, 4.443, 10.757], [2.352, 7.379, 5.661], [8.678, 5.124, 7.554], [4.12, 1.83, 10.085], [8.648, 3.279, 9.59], [1.629, 8.667, 6.382], [8.885, 5.505, 11.366], [9.231, 6.89, 12.079], [1.782, 8.748, 9.612], [6.913, 10.404, 12.317], [1.655, 8.47, 8.008], [7.398, 9.168, 8.47], [4.308, 8.289, 10.92], [8.205, 10.334, 11.387], [3.27, 2.997, 12.21], [3.836, 0.393, 6.239], [2.869, 3.189, 7.469], [4.931, 4.382, 10.881], [0.127, 3.354, 7.773], [2.716, 4.247, 13.095], [7.943, 5.652, 6.19], [7.91, 9.407, 5.37], [0.544, 8.366, 10.618], [6.96, 10.434, 7.55], [2.968, 7.798, 10.153], [5.672, 6.67, 7.834], [6.789, 10.482, 5.929], [5.194, 10.15, 5.689], [2.253, 10.329, 9.728], [5.475, 4.663, 15.765], [5.534, 3.272, 6.596], [10.242, 8.169, 12.038], [0.074, 8.82, 5.894], [6.182, 8.06, 8.53], [6.534, 6.389, 6.503], [7.602, 4.289, 5.318], [2.514, 9.981, 5.987], [3.943, 3.288, 6.24], [4.714, 9.7, 10.137], [9.007, 8.393, 6.096], [5.926, 1.038, 12.922], [3.984, 0.674, 7.845], [2.973, 6.073, 6.408], [8.116, 2.613, 7.221], [3.692, 1.853, 5.485], [0.364, 2.919, 11.007], [1.928, 4.359, 9.5], [9.042, 3.619, 8.069], [3.614, 4.779, 5.586], [7.008, 1.477, 5.285], [5.312, 7.036, 10.836], [8.846, 6.849, 5.543], [1.64, 4.987, 12.117], [6.289, 1.492, 14.428], [8.65, 8.45, 7.694], [5.913, 5.393, 8.802], [3.788, 0.381, 9.445], [8.823, 1.336, 11.318], [9.22, 2.842, 11.035], [4.587, 2.847, 11.256], [5.864, 5.591, 10.4], [7.405, 5.629, 10.821], [1.949, 10.068, 12.973], [7.038, 2.917, 6.055], [7.865, 9.691, 9.929], [1.665, 5.462, 7.159], [5.964, 2.353, 11.952], [0.59, 6.498, 24.534], [4.111, 8.25, 19.023], [3.021, 4.762, 20.282], [8.23, 8.239, 22.525], [5.51, 1.244, 22.72], [7.028, 3.468, 19.896], [8.274, 2.988, 24.479], [4.072, 9.999, 20.919], [0.584, 2.998, 24.539], [5.241, 10.077, 19.264], [2.739, 8.225, 20.484], [5.559, 6.675, 19.136], [0.763, 6.448, 18.402], [0.583, 10.001, 24.54], [6.982, 4.739, 24.106], [8.491, 8.176, 20.301], [9.228, 9.984, 20.936], [10.377, 9.238, 16.246], [3.364, 3.108, 16.55], [7.422, 6.246, 19.516], [8.23, 4.737, 22.521], [8.274, 9.984, 24.485], [5.509, 4.744, 22.716], [1.732, 8.249, 24.111], [0.26, 1.246, 22.723], [2.537, 1.235, 20.443], [2.98, 8.255, 22.524], [4.171, 3.005, 20.827], [5.83, 1.836, 17.212], [8.23, 1.236, 22.527], [5.509, 8.247, 22.718], [9.538, 2.973, 20.886], [5.384, 2.791, 19.066], [0.257, 8.249, 22.724], [4.394, 2.995, 23.006], [6.98, 8.24, 24.109], [6.53, 1.001, 19.768], [4.652, 4.754, 18.93], [1.73, 1.249, 24.114], [8.279, 6.483, 24.48], [9.645, 2.993, 23.008], [6.586, 8.608, 19.708], [5.833, 2.992, 24.534], [3.026, 10.0, 24.484], [8.622, 7.524, 14.964], [1.612, 9.805, 20.103], [8.468, 4.735, 20.403], [0.343, 9.881, 18.33], [3.693, 8.139, 16.931], [9.94, 4.92, 18.965], [3.894, 1.25, 19.021], [8.512, 1.274, 20.045], [2.981, 4.747, 22.52], [3.031, 6.499, 24.475], [3.028, 3.002, 24.482], [9.647, 6.493, 23.007], [2.176, 3.651, 14.499], [1.663, 3.166, 20.394], [9.406, 6.514, 21.003], [9.643, 9.996, 23.011], [6.979, 1.239, 24.111], [9.042, 10.542, 18.55], [5.837, 6.493, 24.53], [4.398, 6.496, 23.002], [7.457, 10.235, 16.328], [0.259, 4.744, 22.722], [4.269, 6.496, 20.856], [9.961, 8.002, 18.884], [1.735, 4.746, 24.109], [4.393, 9.996, 23.009], [5.832, 9.992, 24.537], [2.98, 1.253, 22.527], [3.136, 6.094, 16.398], [1.697, 10.928, 17.055], [4.423, 0.53, 12.726], [5.41, 7.125, 17.217], [0.774, 1.335, 19.247], [3.761, 4.624, 15.611], [9.207, 2.581, 18.49], [0.634, 1.499, 14.745], [5.955, 0.432, 15.997], [4.793, 9.905, 17.252], [0.384, 3.169, 18.809], [0.316, 6.46, 16.281], [10.295, 7.813, 15.232], [2.819, 8.622, 15.136], [0.51, 7.952, 13.474], [6.646, 6.643, 15.437], [1.725, 6.528, 20.255], [1.208, 1.512, 12.548], [3.445, 9.724, 13.783], [1.852, 4.707, 18.538], [3.851, 5.208, 13.73], [0.856, 2.911, 17.089], [1.894, 8.113, 17.946], [5.221, 9.62, 14.811], [3.279, 0.878, 14.976], [1.915, 1.749, 15.869], [4.066, 8.463, 12.507]]}, "run_times": ["melt and quench of 2 cells with the learned potential PET-MAD, 64 runs (171 atoms): 2,325 to 6,696 s each on 4 vCPUs (AMD EPYC, Intel Xeon).", "r²SCAN relaxation, 127 runs (171 atoms): 141 to 1,203 s each on 16 vCPUs (AMD EPYC, Intel Xeon).", "HSE06 single point, 4 runs (171 atoms): 728 to 1,085 s each on 16 vCPUs (AMD EPYC, Intel Xeon)."]}